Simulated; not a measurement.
{"formula": "NbO2", "space_group": "I4_1/a", "property": "a dopant's or impurity's charge states, levels and formation energy", "of": {"defect": "Br on O's site", "site": ["O", "16f", 0.1251, 0.0129, 0.2573]}, "series": ["Guests on O's site in NbO2 (I4_1/a)", "Br on O's site in different crystals"], "results": {"r²SCAN": {"method": {"name": "r²SCAN supercell at one k-point, searched from several starting structures in PBEsol, corrected for its size, and set against HSE06's band edges, with the energies of the states that are stable or nearly so from a larger supercell of 192 atoms at four k-points", "program": "VASP 6.6.1 for the supercells and the alignment of the band edges, and our DFT code for the host's permittivities, gap in HSE06 and competing phases, with our own scripts for the search, the relaxations and the size correction", "known_error": "As it's run here, 16 levels of single donors were 0.12 eV from measured ones on average, or 39% of their mean depth. It gave no value for 4 more, which may be the harder ones. The tests of the method as it's run here weren't blind: the calculation, and our rules for which values count, were refined after results on those cases had been seen, though nothing was fitted to them. With earlier builds and no larger supercell, a blind test missed our pass mark on 20 donors, whose depths were 0.15 eV from measured ones on average (75% of the mean depth). Formation energies were checked only for 8 interstitial 3d metals in Si, and were 0.43 eV (16%) from measured ones on average, and mostly too low.", "formation_energies": "They are VASP's, all lowered by 0.12 eV, which is our DFT code's difference from it on single points at a charge of +1, each with its own elements. That is because VASP's PAW files here are lighter."}, "values": {"host_band_gap_in_HSE06_eV": 1.5, "stable_charges": [1, 0], "further_charges_may_be_stable": true, "transition_levels": [{"charges": "+1/0", "above_valence_band_eV": null, "below_conduction_band_eV": null}], "formation_energy_with_fermi_level_at_valence_band_top_eV": {"+1": 2.07, "0": null}, "formation_energy_with_fermi_level_in_mid_gap_eV": 2.82, "growth_for_these_energies": {"favours_the_defect": "most", "chemical_potentials_from_elements_at_0_K_eV": {"Br": -1.28, "O": -3.82}, "in_equilibrium_with": ["solid NbOBr₂ from the Materials Project", "solid Nb₂O₃ (structure by analogy)"]}}, "bader_charges": {"method": "Bader's partition of r²SCAN's density in our DFT code, on VASP's structures and spins, in units of e. They are usually much smaller than formal charges.", "by_the_cell's_charge": {"+1": {"guest": -0.51, "atom_that_it_replaces": -1.23, "nearest_neighbours": [{"element": "Nb", "count": 3, "mean_charge": 2.47, "in_the_perfect_crystal": 2.48}, {"element": "O", "count": 10, "mean_charge": -1.22, "in_the_perfect_crystal": -1.23}]}}}, "second_code": {"method": "Our DFT code repeated the stable states in r²SCAN as single points on VASP's structures and spins, with its own PAW files and its own energies of the elements. It then searched each for a lower electronic state, with the spin free and the atoms held. The structures, the band edges, any change in a larger supercell and any hydrogen-like estimate are taken from the first calculation, so those aren't checked.", "formation_energy_from_the_elements_in_mid_gap": {"VASP_eV": 5.49, "dft_eV": 5.36, "difference_as_percent": -2.2}, "search_by_charge": {"+1": "It found no state more than 0.05 eV lower."}}}, "HSE06": {"method": {"name": "HSE06 supercell at one k-point, with the atoms relaxed from where r²SCAN left them after a search in PBEsol, and corrected for its size, with r²SCAN's changes of energy in a larger supercell of 192 atoms at four k-points", "program": "Our DFT code, after the semilocal runs in VASP 6.6.1, with our own scripts for the search, the relaxations and the size correction", "known_error": "As it's run here, 19 levels of single donors were 0.10 eV from measured ones on average, or 32% of their mean depth. It gave no value for 1 more, which may be the harder ones. The tests of the method as it's run here weren't blind: the calculation, and our rules for which values count, were refined after results on those cases had been seen, though nothing was fitted to them. With an earlier build of VASP, no larger supercell and the atoms held, a blind test missed our pass mark on 20 donors, whose depths were 0.13 eV from measured ones on average (59% of the mean depth)."}, "values": {"host_band_gap_eV": 1.5, "stable_charges": [1, 0], "further_charges_may_be_stable": true, "transition_levels": [{"charges": "+1/0", "above_valence_band_eV": 1.07, "below_conduction_band_eV": 0.43}], "capture_of_a_carrier": {"charge_before": 0, "captures": "hole", "zero_phonon_line_eV": 1.07, "relaxation_energy_eV": 0.43, "mean_phonon_energy_meV": 72, "huang_rhys_factor": 5.9, "classical_barrier_to_nonradiative_capture_eV": 0.25, "emission_peak_if_radiative_eV": 0.65, "emission_width_at_300_K_eV": 0.44}}}, "DD-RSH-CAM": {"method": {"name": "DD-RSH-CAM supercell at one k-point, with the atoms relaxed from where r²SCAN left them after a search in PBEsol, and corrected for its size, with r²SCAN's changes of energy in a larger supercell of 192 atoms at four k-points", "program": "Our DFT code, after the semilocal runs in VASP 6.6.1, with our own scripts for the search, the relaxations and the size correction", "known_error": "As it's run here, 20 levels of single donors were 0.15 eV from measured ones on average, or 50% of their mean depth, and mostly too deep. The tests of the method as it's run here weren't blind: the calculation, and our rules for which values count, were refined after results on those cases had been seen, though nothing was fitted to them. With an earlier build of VASP, no larger supercell and the atoms held, a blind test missed our pass mark on 17 donors, whose depths were 0.19 eV from measured ones on average (79% of the mean depth)."}, "values": {"host_band_gap_eV": 1.53, "stable_charges": [1, 0], "further_charges_may_be_stable": true, "transition_levels": [{"charges": "+1/0", "above_valence_band_eV": 1.07, "below_conduction_band_eV": 0.46}], "capture_of_a_carrier": {"charge_before": 0, "captures": "hole", "zero_phonon_line_eV": 1.07, "relaxation_energy_eV": 0.42, "mean_phonon_energy_meV": 70, "huang_rhys_factor": 6.0, "classical_barrier_to_nonradiative_capture_eV": 0.25, "emission_peak_if_radiative_eV": 0.64, "emission_width_at_300_K_eV": 0.43}}}}, "agreement": "The functionals r²SCAN, HSE06 and DD-RSH-CAM agree that this defect can turn positive (a donor level), and that it is stable at a charge of +1 and 0. A level counts here however deep it is, and needn't dope the crystal. Further charges may be stable in each. The one level that can be compared is (+1/0): HSE06 and DD-RSH-CAM put it 71% and 70% of the way up their gaps, and differ by 1% of the gap. Levels that aren't settled in r²SCAN are left out of this comparison, and may differ more. These results aren't independent: the hybrids start from r²SCAN's structures and spins, or from each other's, and try no other charge, and r²SCAN takes HSE06's band edges.", "formation_energy_from_the_elements_in_mid_gap": {"about": "The guest comes from its element at 0 K, and any atom that it replaces returns to its own, so no compound limits their chemical potentials. The Fermi level is in the middle of HSE06's gap, and each method has its own lowest charge there. The elements have r²SCAN's structures and magnetic orders in each method, but for weak moments and moves worth under 0.05 eV, and any change that r²SCAN found in a larger supercell is added in each. Unless it's noted otherwise, the r²SCAN and rev-vdW-DF2 values are VASP's, shifted by our DFT code's difference from it on single points in r²SCAN. The HSE06 value comes from the same code and supercells as its levels, with no dispersion forces. The rev-vdW-DF2 value comes from single points in VASP on r²SCAN's structures and spins, at each charge within 0.5 eV of the lowest in r²SCAN. HSE06's and rev-vdW-DF2's formation energies haven't been checked against measurements.", "r²SCAN": {"program": "VASP, shifted towards our DFT code", "charge": 1, "energy_eV": 5.36}, "HSE06": {"program": "our DFT code", "charge": 1, "energy_eV": 5.46, "by_charge_with_fermi_level_at_valence_band_top_eV": {"+1": 4.71, "0": 5.79}}, "rev-vdW-DF2": {"program": "VASP, shifted towards our DFT code", "charge": 1, "energy_eV": 5.07}, "agreement": {"on_the_sign": "they agree", "spread_eV": 0.39, "spread_as_percent_of_the_mean_size": 7}}, "explaining_quantities": {"about": "These are for the first supercell, and the charges that came out stable, except those whose energy is only an estimate. Each functional relaxes from the last one's structure, and stops once it's predicted to gain under 8 meV more (16 in r²SCAN, after its first step), so distances may be a few hundredths of an Å off its own minimum, or still the last one's. One k-point can split bonds that should be equal, by as much as 6% for a soft centre in a narrow gap, and so a splitting of that size doesn't show a real distortion. A guest's move off its site may be false too. Orbitals are Kohn–Sham ones at the supercell's one k-point, which misses the band edges, and count from that functional's own valence-band top with no correction for the cell's charge, so they aren't transition levels. The nearest atoms needn't all be bonded.", "host_band_edges_on_r²SCAN's_structure_with_the_mean_potentials_aligned": {"r²SCAN": {"valence_band_top_eV": 0.0, "conduction_band_bottom_eV": 0.7}, "HSE06": {"valence_band_top_eV": -0.5, "conduction_band_bottom_eV": 1.0}}, "host_static_permittivity_in_r²SCAN_principal_values": [21.6, 35.6, 35.6], "r²SCAN": {"moments_and_shares": "within VASP's atomic spheres", "nearest_atoms_of_the_replaced_atom_Å": {"Nb": [2.02, 2.05, 2.06]}, "by_charge": {"+1": {"nearest_atoms_Å": {"Nb": [2.48, 2.52, 2.54], "O": [2.84, 2.87, 2.87, 2.89, 2.9, 2.96, 2.96, 2.97, 2.99]}, "guest_off_its_site_Å": 0.08, "largest_move_of_a_host_atom_Å": 0.61, "the_cell's_moment_μB": 0, "highest_filled_orbital": {"eV": 0.11, "percent_on_the_guest": 0}, "lowest_empty_orbital": {"eV": 0.72, "percent_on_the_guest": 0}}}}, "HSE06": {"moments_and_shares": "Hirshfeld's and Voronoi's, in our DFT code", "nearest_atoms_of_the_replaced_atom_Å": {"Nb": [2.01, 2.04, 2.06]}, "by_charge": {"+1": {"nearest_atoms_Å": {"Nb": [2.48, 2.51, 2.53], "O": [2.83, 2.85, 2.9, 2.9, 2.91, 2.96, 2.96, 2.98, 2.99]}, "guest_off_its_site_Å": 0.09, "largest_move_of_a_host_atom_Å": 0.63, "the_cell's_moment_μB": 0, "highest_filled_orbital": {"eV": 0.21, "percent_on_the_guest": 0}, "lowest_empty_orbital": {"eV": 1.54, "percent_on_the_guest": 0}}, "0": {"nearest_atoms_Å": {"Nb": [2.48, 2.49, 2.54], "O": [2.83, 2.87, 2.9, 2.91, 2.92, 2.94, 2.96, 2.99, 3.0]}, "guest_off_its_site_Å": 0.1, "largest_move_of_a_host_atom_Å": 0.62, "the_cell's_moment_μB": 1, "moment_on_the_guest_μB": 0.01, "highest_filled_orbital": {"eV": 0.57, "percent_on_the_guest": 1}, "lowest_empty_orbital": {"eV": 1.57, "percent_on_the_guest": 0}}}}, "DD-RSH-CAM": {"moments_and_shares": "Hirshfeld's and Voronoi's, in our DFT code", "nearest_atoms_of_the_replaced_atom_Å": {"Nb": [2.01, 2.04, 2.06]}, "by_charge": {"+1": {"nearest_atoms_Å": {"Nb": [2.48, 2.51, 2.53], "O": [2.84, 2.86, 2.9, 2.91, 2.91, 2.96, 2.96, 2.98, 3.0]}, "guest_off_its_site_Å": 0.09, "largest_move_of_a_host_atom_Å": 0.62, "the_cell's_moment_μB": 0, "highest_filled_orbital": {"eV": 0.18, "percent_on_the_guest": 0}, "lowest_empty_orbital": {"eV": 1.57, "percent_on_the_guest": 0}}, "0": {"nearest_atoms_Å": {"Nb": [2.48, 2.49, 2.54], "O": [2.83, 2.88, 2.9, 2.92, 2.92, 2.93, 2.96, 3.0, 3.0]}, "guest_off_its_site_Å": 0.11, "largest_move_of_a_host_atom_Å": 0.61, "the_cell's_moment_μB": 1, "moment_on_the_guest_μB": 0.02, "highest_filled_orbital": {"eV": 0.51, "percent_on_the_guest": 1}, "lowest_empty_orbital": {"eV": 1.59, "percent_on_the_guest": 0}}}}}, "structure": {"host": {"relaxed_in": "r²SCAN", "relaxed_by": "our DFT code", "origin_choice": 2, "cell": {"a": 13.726, "c": 5.99}, "sites": [["Nb", "16f", 0.114, 0.1244, 0.4736], ["Nb", "16f", 0.1251, 0.3845, 0.2206], ["O", "16f", 0.0127, 0.3742, 0.9898], ["O", "16f", 0.0259, 0.3757, 0.5032], ["O", "16f", 0.1251, 0.0129, 0.2573], ["O", "16f", 0.125, 0.0239, 0.7486]], "starting_structure": "a measured one from the Crystallography Open Database"}, "defect_in_r²SCAN": {"supercell_vectors_Å": [[-6.863, -6.863, -2.995], [-6.863, 6.863, -2.995], [0.0, 0.0, -11.981]], "the_16_nearest_atoms_from_the_guest_by_charge_Å": {"+1": [["Nb", -0.02, -2.48, -0.21], ["Nb", -0.2, 1.56, 1.96], ["Nb", 0.1, 2.01, -1.55], ["O", 1.82, 1.54, 1.54], ["O", -0.04, 2.85, 0.27], ["O", -1.35, -2.08, 1.44], ["O", 1.31, -2.13, 1.45], ["O", -1.9, 1.63, -1.48], ["O", -0.05, 0.2, -2.95], ["O", 1.49, -2.08, -1.49], ["O", 1.99, 1.63, -1.49], ["O", -1.57, -2.11, -1.42], ["O", -2.07, 1.53, 1.52], ["O", -0.05, -0.06, 3.08], ["O", 3.3, -0.56, 0.0], ["Nb", -0.05, -1.76, -2.87]]}}}, "notes": {"on all the methods": ["The perfect crystal gains by a distortion that a defect or a carrier set off in another calculation, so it is probably unstable at 0 K. These numbers count from the undistorted form, and a state whose cell has taken up that distortion comes out too low.", "Charges from +1 to −1 were calculated, in a supercell of 96 atoms whose images lie 10.2 Å apart. There, at one mean-value k-point, away from Γ, VASP relaxed 40 defect structures with PBEsol, and then, with r²SCAN, the best at each charge that the defect held. A relaxation stops, often at its first step in the second functional, once it is predicted to gain under 4 meV more in the first or 8 meV in the second (16 after its first step), and that gain is counted. One that runs out of steps may have up to 50 meV left. The size correction (after Kumagai and Oba) uses a static permittivity of 22 to 36 by axis. Of the structures in PBEsol, 4 began from random distortions on the reported site, at a charge of +1. Where PBEsol left other forms near the best there, the lowest few were relaxed in r²SCAN too. That stage found no clearly lower state that is counted. Each of three sites of O had its own search through the charges. The numbers here are for the site O3, on which the defect costs least in PBEsol at a charge of +1. Of the four sites that O has, only three were calculated.", "The levels on the other sites are only for information, and are from r²SCAN's energies in the first supercell, counted from HSE06's valence-band top. On O4 it costs 0.02 eV more in mid-gap, and has (+1/0) not settled. On O1 it costs 0.11 eV more in mid-gap, and has (+1/0) not settled. So a lower state on another site may have been missed.", "Only the nearest neighbours are listed, so longer bonds may be left out.", "An element's sites are numbered in the order in which the structure lists them.", "Every value leaves out spin–orbit coupling, which in r²SCAN hardly changes the host's gap.", "The host was relaxed with its symmetry kept. On a coarser k-mesh that both codes took, VASP's gap with the supercell's PAW files differs from our DFT code's in HSE06 by −0.031 eV (−2.1%).", "DD-RSH-CAM's share of exact exchange comes from the electronic permittivity in r²SCAN, and wasn't made self-consistent. Fitted to the screening in the random-phase approximation on r²SCAN's bands, its inverse range is 1.37 Å⁻¹.", "The search can still miss a lower structure. In 91 settled defects of a random sample, twelve further random starting structures at each charge that they held lowered the least energy at some Fermi level by over 0.1 eV in 11, in r²SCAN's first supercell. The median of those falls was 0.4 eV (17% of the gap), and the largest 1.9 eV. Counting unstable charges too, 27 of 424 states fell by over 0.1 eV. This record's values include no such further random structures.", "To scale any error here, 0.1 eV is 6.7% of this crystal's gap in HSE06. The tests and other runs of ours that the methods' notes cite mostly used earlier builds of the programs."], "on r²SCAN": ["Aligned by the mean electrostatic potential, HSE06's valence-band top lies 0.50 eV below r²SCAN's, and its conduction-band bottom 0.31 eV above r²SCAN's, whose gap is 0.70 eV with the supercell's settings. Unless it is said below, a deep level stays put while those edges move, so its depth changes by that edge's shift.", "With r²SCAN, VASP also relaxed the states that are stable or nearly so in a larger supercell, of 192 atoms whose images lie 13.2 Å apart, and corrected them likewise. That changed their energies by +0.20 eV at +1. In that cell they and the perfect crystal were last relaxed with four k-points in place of one, which by itself changed their energies by up to 0.04 eV. The results include those changes, while the structures are the first cell's. Any other charge takes the change of the nearest one that was repeated. Counting from the valence-band top, the first cell alone gave (+1/0) not settled. A still larger cell might move the formation energy by up to as much again, either way.", "The level (+1/0) isn't settled: at a charge of 0, no sure result came of the search for a distortion that traps its electron. It isn't known whether the defect can turn negative.", "At a charge of +1, it has 3 Nb at 2.48 to 2.54 Å and 10 O at 2.84 to 2.99 Å, where O had 3 Nb at 2.01 to 2.06 Å and 9 O at 2.73 to 3.05 Å.", "At a charge of −1 the extra electrons spread widely from each of the search's usual starting structures that settled in PBEsol, whose conduction band lies too low. So four distorted starting structures were relaxed again at a k-point where that band lies 0.10 eV higher. None gave a settled structure with those electrons localised in the gap. A DX centre isn't ruled out.", "These further numbers aren't settled. With a calculated band mass of 8.6 free-electron masses, a hydrogen-like model would bind the electron at a charge of 0 by roughly 0.13 eV, though it doesn't hold for so tight an orbit.", "These numbers aren't settled, and are only for information. With the Fermi level at the valence-band top, the formation energy came out at 3.49 eV or less at a charge of 0. A bound isn't a run's energy, but that of the next charge with a weakly bound carrier added.", "Br₂ and O₂ are taken as no richer than at 1000 K and 1 bar, and all else is at 0 K.", "The supercell's shape and volume were held, and the strain around this Br reaches its images, so the formation energies may be too high or too low.", "The chemical potentials rest on energies at 0 K in r²SCAN, by our DFT code, of the elements, the host and any competing phases, each relaxed within its symmetry and searched for lower magnetic states in small cells. Those phases were picked from lists of known and predicted crystals by earlier calculations and learned potentials' estimates, so one may have been missed. Unmeasured cells that seem to be only the host with a little of the guest weren't counted.", "The potentials depend on a compound of which our lists have no measured structure. If it isn't really so stable, the defect would usually cost less.", "By these energies, which may misrank them, this crystal lies at least 3 meV per atom above another form of its formula. Competing phases that are at least four fifths that formula were raised by as much for that part of their atoms, or that difference would count many times over."], "on HSE06": ["Our DFT code then relaxed the perfect cell and two of the defect's structures in HSE06, on the same lattice. The perfect cell's atoms moved by up to 0.03 Å, which gained 0.30 eV, and the defect's structures were given the same moves beforehand. The valence-band top and the gap of 1.50 eV are HSE06's by our DFT code for the crystal's own cell, whose atoms were relaxed likewise, but on a k-mesh and with its symmetry kept. That hardly changed the gap.", "At each structure's end our DFT code searched for a lower electronic state, with the net spin free. The atoms were held in that search, so it can miss a state that is lower only once they have moved. For the states that count it found none more than 0.03 eV lower.", "With r²SCAN, VASP also relaxed the states that are stable or nearly so in a larger supercell, of 192 atoms whose images lie 13.2 Å apart, and corrected them likewise. That changed their energies by +0.20 eV at +1. In that cell they and the perfect crystal were last relaxed with four k-points in place of one, which by itself changed their energies by up to 0.04 eV. HSE06 wasn't run in that cell, and its energies at those charges are given the same changes. Any other charge takes the change of the nearest one that was repeated.", "As the Fermi level rises through the gap, the defect's charge goes from +1 to 0. (+1/0) lies 1.07 eV above the valence-band top and 0.43 eV below the conduction-band bottom. No negative state was found to be stable in the gap.", "Counting from the valence-band top, the study from r²SCAN's energies, in the same gap, has (+1/0) not settled.", "At a charge of +1, it has 3 Nb at 2.48 to 2.53 Å and 10 O at 2.83 to 3.00 Å, where O had 3 Nb at 2.00 to 2.06 Å and 9 O at 2.77 to 3.03 Å. At a charge of 0, with one unpaired electron and 56% of the atoms' spin on two Nb, it has 3 Nb at 2.48 to 2.54 Å and 10 O at 2.83 to 3.02 Å, where O had 3 Nb at 2.00 to 2.06 Å and 10 O at 2.77 to 3.05 Å.", "The defect's own relaxation in HSE06 gained 0.42 eV at +1 and 0.86 eV at 0.", "At a charge of 0 the defect can capture a hole from the valence-band top, which frees 1.07 eV. The atoms then move, by 1.4 amu^½ Å in mass-weighted distance, and give 0.43 eV to phonons, so the emission peaks at 0.65 eV. Of that relaxation, 0.11 eV is the correction for the cell's size, mostly for the ions' polarisation beyond it. The motion and its forces are only those within the cell. By the forces that set off that motion, the phonons' mean energy is 72 meV, and so the Huang–Rhys factor is 5.9. That makes the band 0.41 eV wide at half its height in the cold, and 0.44 eV at 300 K. The two states' parabolas cross 0.25 eV up, which is the classical barrier to capture without light. Any error in HSE06's gap passes into these energies. Stiff modes rule the phonons' mean energy, so the Huang–Rhys factor is a lower bound. This hybrid's light, as it's calculated here, wasn't checked against measurement. This capture's relaxation rests on one k-point in the first supercell, and has no usable check on more. ", "No sure result came of the search for a distortion that traps an electron at a charge of +1, so a lower state at a charge of 0 may have been missed. At a charge of −1 the extra electrons spread widely from each of the search's usual starting structures that settled in PBEsol, whose conduction band lies too low. So four distorted starting structures were relaxed again at a k-point where that band lies 0.10 eV higher. None gave a settled structure with those electrons localised in the gap. A DX centre isn't ruled out."], "on DD-RSH-CAM": ["Our DFT code then relaxed the perfect cell and two of the defect's structures in DD-RSH-CAM, on the same lattice. The perfect cell's atoms moved by up to 0.04 Å, which gained 0.40 eV, and the defect's structures were given the same moves beforehand. The valence-band top and the gap of 1.53 eV are DD-RSH-CAM's by our DFT code for the crystal's own cell, whose atoms were relaxed likewise, but on a k-mesh and with its symmetry kept. That narrowed the gap by 0.02 eV. DD-RSH-CAM's share of exact exchange falls from 100% at short range to 10% at long range, which is the inverse of the crystal's electronic permittivity, and is half way between at 0.3 Å. Where a band edge is made of d levels whose shell isn't full, DD-RSH-CAM's gap can be far too wide: by 1 to 3 eV in the monoxides from MnO to NiO (Liu et al., 2020, J. Phys.: Condens. Matter 32, 015502). In our tests it is 0.7 eV too wide in TiO₂, whose shell is empty, and in LiCoO₂, whose cobalt has no moment, it is 6.5 eV where HSE06 gives 4.2.", "At each structure's end our DFT code searched for a lower electronic state, with the net spin free. The atoms were held in that search, so it can miss a state that is lower only once they have moved. For the states that count it found none more than 0.03 eV lower.", "With r²SCAN, VASP also relaxed the states that are stable or nearly so in a larger supercell, of 192 atoms whose images lie 13.2 Å apart, and corrected them likewise. That changed their energies by +0.20 eV at +1. In that cell they and the perfect crystal were last relaxed with four k-points in place of one, which by itself changed their energies by up to 0.04 eV. DD-RSH-CAM wasn't run in that cell, and its energies at those charges are given the same changes. Any other charge takes the change of the nearest one that was repeated.", "As the Fermi level rises through the gap, the defect's charge goes from +1 to 0. (+1/0) lies 1.07 eV above the valence-band top and 0.46 eV below the conduction-band bottom. No negative state was found to be stable in the gap.", "Counting from the valence-band top, the study from r²SCAN's energies, in HSE06's gap of 1.5 eV, has (+1/0) not settled.", "At a charge of +1, it has 3 Nb at 2.48 to 2.53 Å and 10 O at 2.84 to 3.01 Å, where O had 3 Nb at 2.00 to 2.07 Å and 10 O at 2.78 to 3.04 Å. At a charge of 0, with one unpaired electron and 65% of the atoms' spin on two Nb, it has 3 Nb at 2.48 to 2.54 Å and 10 O at 2.83 to 3.02 Å, where O had 3 Nb at 2.00 to 2.07 Å and 10 O at 2.78 to 3.04 Å.", "The defect's own relaxation in DD-RSH-CAM gained 0.50 eV at +1 and 0.87 eV at 0.", "At a charge of 0 the defect can capture a hole from the valence-band top, which frees 1.07 eV. The atoms then move, by 1.3 amu^½ Å in mass-weighted distance, and give 0.42 eV to phonons, so the emission peaks at 0.64 eV. Of that relaxation, 0.11 eV is the correction for the cell's size, mostly for the ions' polarisation beyond it. The motion and its forces are only those within the cell. By the forces that set off that motion, the phonons' mean energy is 70 meV, and so the Huang–Rhys factor is 6.0. That makes the band 0.41 eV wide at half its height in the cold, and 0.43 eV at 300 K. The two states' parabolas cross 0.25 eV up, which is the classical barrier to capture without light. Any error in DD-RSH-CAM's gap passes into these energies. Stiff modes rule the phonons' mean energy, so the Huang–Rhys factor is a lower bound. This hybrid's light, as it's calculated here, wasn't checked against measurement. This capture's relaxation rests on one k-point in the first supercell, and has no usable check on more. ", "No sure result came of the search for a distortion that traps an electron at a charge of +1, so a lower state at a charge of 0 may have been missed. At a charge of −1 the extra electrons spread widely from each of the search's usual starting structures that settled in PBEsol, whose conduction band lies too low. So four distorted starting structures were relaxed again at a k-point where that band lies 0.10 eV higher. None gave a settled structure with those electrons localised in the gap. A DX centre isn't ruled out."]}, "run_times": ["HSE06 single point, with a search for lower states, in our DFT code (96 atoms): 24 s on one H100.", "HSE06 relaxation, with a search for lower states, in our DFT code (96 atoms): 22 s on one H200.", "HSE06 band edges of the host in our DFT code (48 atoms): 78 s on 16 vCPUs (AMD EPYC).", "HSE06 relaxation of the host's own cell in our DFT code (48 atoms): 531 s on 8 vCPUs (AMD EPYC).", "HSE06 band edges of the host in our DFT code (48 atoms): 174 s on 8 vCPUs (AMD EPYC).", "HSE06 relaxation, with a search for lower states, in our DFT code, 3 runs (96 atoms): 1,193 to 14,566 s each on 8 vCPUs (Intel Xeon).", "DD-RSH-CAM single point, with a search for lower states, in our DFT code, 2 runs (96 atoms): 1,024 to 1,135 s each on 8 vCPUs (AMD EPYC, Intel Xeon).", "DD-RSH-CAM relaxation, with a search for lower states, in our DFT code, 4 runs (96 atoms): 818 to 14,410 s each on 8 vCPUs (AMD EPYC, Intel Xeon).", "DD-RSH-CAM band edges of the host in our DFT code (48 atoms): 197 s on 16 vCPUs (AMD EPYC).", "DD-RSH-CAM relaxation of the host's own cell in our DFT code (48 atoms): 778 s on 8 vCPUs (AMD EPYC).", "DD-RSH-CAM band edges of the host in our DFT code (48 atoms): 281 s on 8 vCPUs (AMD EPYC).", "HSE06 single point, with a search for lower states, in our DFT code (96 atoms): 838 s on 8 vCPUs (Intel Xeon).", "HSE06 single point of a reference in our DFT code, 2 runs (2 to 4 atoms): 10 to 15 s each on 8 vCPUs (AMD EPYC).", "r²SCAN single point, with a search for lower states, in our DFT code, 2 runs (96 atoms): 168 to 247 s each on 8 vCPUs (AMD EPYC, Intel Xeon).", "r²SCAN single point of a reference in our DFT code, 2 runs (2 to 4 atoms): 4 to 9 s each on 8 vCPUs (AMD EPYC, Intel Xeon)."]}